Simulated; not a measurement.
{"formula": "La2AlSn", "space_group": "P2_1/m", "property": "relaxed structure and formation energy", "method": {"name": "r²SCAN", "program": "dft", "known_error": "On alloys and other crystals with few anions or none in our tests, it missed measured formation enthalpies by 0.05 eV per atom and volumes by 1.5% on average. Its competing phases and elements may have used any of our builds. Put on one zero, their energies agreed within 0.13 meV per atom in nine of ten, but about one magnetic run in fifty ended in another state."}, "notes": ["A learned potential took the relaxation's first steps, and DFT finished it. No distortion of lower symmetry was looked for, except any that an order of spins or orbitals brings, so the crystal may be unstable against one.", "The values with spin–orbit coupling rest on a further run, with no atom moved and the spins started along c. All the others leave it out.", "The hull is built from a list of measured and predicted phases of these elements, in the same method. Most of those were relaxed by a learned potential and then loosely by DFT, which in a few left the potential's cell as it was.", "The states at the Fermi level are averaged over about 0.1 eV.", "A label such as La1 counts that element's sites, in the structure's order.", "The formation energy is relative to double hcp La, fcc Al and grey Sn.", "r²SCAN puts grey tin, the reference for Sn, about 0.1 eV per atom too far below white tin, the metal (against the real difference in Mehl et al., arXiv:2010.07168). So a metal's formation energy can be about 0.1 eV too high for each Sn atom, as our fit to measured intermetallics also finds, with a wide scatter. That changes its energy above the hull only where elemental Sn is a competing phase.", "r²SCAN can give a metal moments that are too large, or that the real one lacks, and can choose the wrong order."], "caution": "Some of these results are doubtful; see the notes after them.", "values": {"formation_energy_eV_per_atom": -0.72, "energy_above_hull_meV_per_atom": 36, "cohesive_energy_eV_per_atom": 4.4, "band_gap_eV": 0.0, "states_at_fermi_level_per_eV_per_atom": 0.44, "unenhanced_sommerfeld_coefficient_mJ_per_K2_per_mol_of_atoms": 1.04, "density_g_per_cm3": 5.65, "volume_Å3_per_atom": 31.11, "magnetic_order": "ferromagnetic", "kind_of_order_is_decided_in_this_method": false, "net_moment_μB_per_formula_unit": 1.02, "formation_energy_with_spin_orbit_eV_per_atom": -0.723, "band_gap_with_spin_orbit_eV": 0.0, "states_at_fermi_level_with_spin_orbit_per_eV_per_atom": 0.45, "dimensions_of_bonding": 3, "is_polar": false, "nearest_neighbours_Å": {"Al–Sn": 2.8, "La–Al": 3.31}, "neighbours": {"La1": "3 Al (2 at 3.31 and 1 at 3.48 Å), 4 Sn (2 at 3.36, 1 at 3.40 and 1 at 3.46 Å) and 6 La (2 at 3.97, 2 at 4.16 and 2 at 4.22 Å)", "La2": "4 Al (2 at 3.32, 1 at 3.40 and 1 at 3.51 Å), 3 Sn (2 at 3.36 and 1 at 3.48 Å) and 6 La (2 at 4.03, 2 at 4.09 and 2 at 4.16 Å)", "Al": "2 Sn at 2.80 Å (103° apart) and 7 La at 3.31 to 3.51 Å", "Sn": "2 Al at 2.80 Å (103° apart) and 7 La at 3.36 to 3.48 Å"}, "lowest_mixture_of_other_formulas": [{"formula": "La4Sn3", "space_group": "I-43d", "share_of_atoms": 0.583, "formation_energy_eV_per_atom": -0.931, "structure_is_by_analogy": true}, {"formula": "LaAl2", "space_group": "Fd-3m", "share_of_atoms": 0.25, "formation_energy_eV_per_atom": -0.541, "structure_is_from": "the Materials Project"}, {"formula": "LaAl", "space_group": "Cmcm", "share_of_atoms": 0.167, "formation_energy_eV_per_atom": -0.466, "structure_is_from": "the Materials Project"}], "energy_above_that_mixture_meV_per_atom": 36}, "structure": {"cell": {"a": 6.404, "b": 4.394, "c": 9.293, "beta": 107.84}, "sites": [["La", "2e", 0.2046, 0.25, 0.4266], ["La", "2e", 0.7168, 0.25, 0.9329], ["Al", "2e", 0.1424, 0.25, 0.7858], ["Sn", "2e", 0.6381, 0.25, 0.2871]], "relaxed_in": "r²SCAN", "before_relaxation": {"source": "a calculated one from the Alexandria database", "space_group": "P2_1/m", "cell": {"a": 6.416, "b": 4.365, "c": 9.279, "beta": 108.3}, "sites": [["La", "2e", 0.2045, 0.25, 0.4252], ["La", "2e", 0.718, 0.25, 0.9344], ["Al", "2e", 0.141, 0.25, 0.7861], ["Sn", "2e", 0.6359, 0.25, 0.2878]]}}, "notes_on_the_results": {"notes": ["Another structure of this formula, one built by analogy with a form of La₂AlGe, in space group Amm2, is level with the crystal, and has nearly the same volume.", "The magnetic order is undecided, since the lowest states are too close to rank with confidence."]}, "run_times": {"relaxation_and_ground_state": ["The learned potential PET-MAD, first guess at the structure, which DFT may not use (8 atoms): 11 s on 4 vCPUs (AMD EPYC).", "r²SCAN single point, 2 runs (8 atoms): 42 s (192 k-points, light settings) and 44 s (36 k-points, spin-polarised) on 4 vCPUs (Intel Xeon).", "r²SCAN single point, 29 runs (spin-polarised): from 6 s (8 atoms, 192 k-points, light settings) to 2.1 min (16 atoms, 96 k-points, light settings) on 16 vCPUs, summing to 19 min.", "r²SCAN relaxation, 2 runs (spin-polarised): 35 s (8 atoms, 168 k-points, 6 steps) and 42 s (16 atoms, 180 k-points, 5 steps) on 16 vCPUs.", "r²SCAN single point with band energies (8 atoms, 360 k-points, bands at 272 k-points, spin-polarised): 63 s on 16 vCPUs (Intel Xeon).", "r²SCAN single point with density of states (8 atoms, 80 k-points, 640-point k-mesh for the density of states, spin-polarised): 33 s on 16 vCPUs (Intel Xeon).", "r²SCAN+SOC single point with density of states (8 atoms, 80 k-points, 640-point k-mesh for the density of states): 41 s on 16 vCPUs (AMD EPYC).", "Together these used 6.0 vCPU-hours."]}}